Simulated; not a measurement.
{"film": "amorphous In–Zn oxide (In:Zn = 1:2)", "defect": "one added H", "method": "Plane-wave PAW DFT in VASP 6.6.1, with the potentials In_d, Ga_d_GW, Zn, O and H, at 450 eV, in a periodic amorphous cell of about 72 metal atoms, made self-consistent at the one k-point (¼, ¼, ¼). Each run begins with a rough one in PBEsol, which in a charged cell gives a BRMIX warning, as it starts from neutral atoms. Every run is a single point at a structure that r²SCAN relaxed in our DFT code, in a cell that a learned potential had quenched. A defect's structure is a minimum from a search about one site. It needn't be the lowest there, nor its charge the stable one. The cell has one defect for about 100 O, and a uniform background cancels any charge. Its O are matched to the perfect film's by the least movement, which also names any vacant site, and a distance from the defect is from the nearest of that site and its H. The O K edge is the absorption of X-rays by one O's 1s electron, in the dipole approximation, as the mean of three polarisations. The cell is made self-consistent, without spin, with a whole 1s electron or half of one taken from that O and from the cell, in the meta-GGA r²SCAN or LAK. With that density held, the empty levels are found at four special k-points. A line's energy is its level, plus the cost in total energy of the whole hole in the same functional, plus one constant for each method, which puts crystalline ZnO's highest peak at 537.6 eV, the median of seven published spectra, which span 1.1 eV. Lines are Gaussians, 1 eV wide at half height, and there are no vibrations or excitations of a second electron. Everything is for 528 to 548 eV. The edge is where the cross-section first reaches 0.25 Mb, the mean energy is weighted by it, and a peak is a maximum that stands out by 3% of the highest. An initial-state shift is the depth of r²SCAN's 1s level with no hole, less the mean in the perfect cell. For that, the levels of the half of the atoms that lie furthest from the defect are aligned with the perfect cell's. The O is the hydroxyl's, or at a vacancy the one within 4 Å whose level the vacancy changes most, up or down. It's compared with the O at the same site of the perfect film. A film's spectrum would be the mean over all its O. The initial-state shifts aren't corrected for the charged defect's periodic images or background. In, Ga and Zn count as bonded to O within 2.65, 2.35 and 2.5 Å, and to H within 2.45, 2.2 and 2.25, and H to O within 1.3.", "film's_making": "The film is modelled by 7 cubic, periodic and stoichiometric cells of 156 atoms, with no surface and no hydrogen of their own. A learned potential cooled each from a melt, at 10 K/ps from 1,900 to 700 K, at no pressure. 1 more of this film's cells was dropped for beginning to crystallise. r²SCAN relaxed the cells to zero pressure, though a cube keeps a shear stress of about 1 GPa, and aged them: it put a vacancy (neutral, and +2) or a proton at each O, or a hydride beside each metal atom, relaxed, undid that and relaxed again, and kept any form that was over 0.04 eV lower with no O–O or metal–metal bond. A wider search can still find lower ones. A sputtered or ALD film isn't made so, and its structure may differ.", "known_errors": "At three sites in r²SCAN with a whole hole, a 3×3×3 mesh in place of the four k-points changed the cross-section by 1% on average, and moved the edge and peaks by at most 0.1 eV, though a faint peak can come or go. No larger cell was tried, and no second code has repeated a spectrum.", "lab_check": "Six measured peaks of crystalline β-Ga₂O₃, In₂O₃ and Mg(OH)₂ were compared with our nearest ones. On the scale that we had fixed beforehand, from the highest peaks of ZnO and MgO, r²SCAN's with a whole hole were 1.0 eV off on average, or 30% of the peaks' spacing, which misses our bar of 15%. That matched different peaks of MgO, so after seeing the spectra we set the scale here on ZnO alone. On it the miss is 0.5 eV (15%) with a whole hole in either functional, which is no fresh test. Half a hole does as well on the oxides, but gives no separate first peak in the hydroxide. The heights weren't checked, and we found no measured spectrum of a film like these or of a defect.", "series": "O K edges: added H atoms in amorphous In–Zn oxide (In:Zn = 1:2)", "cell": {"name": "cell 4, site 141", "atoms_with_no_defect": "In24 Zn48 O84", "side_Å": 12.48, "film's_density_g/cm³": 6.17}, "charge": "+1", "hydrogen_is": "a hydroxyl", "atoms_within_4_Å_of_the_defect_or_described_below,_by_their_numbers_in_this_cell,_xyz_in_Å": "H 156: 0.00 0.00 0.00; O 89: -0.52 -0.46 -0.73; O 141: 0.79 0.68 1.22; Zn 25: -0.30 2.12 0.61; In 4: 0.53 -2.34 -0.57; In 12: -1.42 0.84 -2.18; O 76: 0.41 -2.27 1.51; Zn 45: -0.35 0.32 2.75; Zn 59: 2.03 0.34 -2.01; O 84: -1.14 2.52 -1.01; O 74: -1.83 1.47 1.78; O 94: 2.29 -1.46 -1.38; Zn 54: 2.57 1.41 1.03; O 144: 2.60 1.85 -0.87; In 14: -3.29 0.26 0.91; Zn 62: -1.38 -2.23 2.21; O 150: 0.67 1.00 -3.24; O 126: -1.23 -3.17 -1.34; In 18: 2.27 -1.46 2.49; O 78: -2.98 -1.87 1.09; O 112: 3.48 -0.34 1.22; O 117: -3.53 0.80 -1.12", "O": "atom 89", "is": "a hydroxyl's O", "neighbours_(and_how_many_O_each_metal_has)": "In at 2.15 Å (6 O), In at 2.16 Å (5 O); H at 1.005 Å", "from_the_defect_Å": 1.01, "in_the_perfect_film": "In at 2.04 Å (5 O), In at 2.10 Å (6 O), In at 2.20 Å (5 O), Zn at 2.40 Å (5 O)", "moved_from_there_Å": 0.93, "initial-state_shift_in_r²SCAN_eV": 0.11, "of_which_the_change_from_the_perfect_film_eV": 0.52, "absorption_in_the_perfect_film": {"cross-section_in_Mb_at_every_0.5_eV_from_528_eV": {"r²SCAN, whole hole": "0.00 0.00 0.00 0.00 0.02 0.09 0.22 0.40 0.57 0.71 0.80 0.81 0.69 0.58 0.55 0.53 0.56 0.68 0.67 0.57 0.60 0.64 0.62 0.65 0.69 0.66 0.68 0.70 0.60 0.47 0.36 0.32 0.33 0.35 0.38 0.37 0.33 0.29 0.30 0.34 0.35", "r²SCAN, half a hole": "0.00 0.00 0.00 0.02 0.06 0.14 0.28 0.46 0.62 0.73 0.85 0.89 0.78 0.69 0.59 0.58 0.71 0.77 0.70 0.69 0.71 0.69 0.72 0.80 0.79 0.82 0.92 0.90 0.74 0.55 0.42 0.39 0.42 0.45 0.46 0.43 0.36 0.35 0.39 0.39 0.37", "LAK, whole hole": "0.00 0.00 0.00 0.01 0.03 0.10 0.23 0.41 0.56 0.68 0.76 0.78 0.68 0.57 0.54 0.52 0.55 0.66 0.65 0.55 0.58 0.61 0.59 0.62 0.66 0.64 0.65 0.68 0.60 0.47 0.37 0.33 0.33 0.36 0.38 0.37 0.33 0.28 0.29 0.33 0.34"}, "peaks_in_eV_(and_Mb)": {"r²SCAN, whole hole": "533.3 (0.82), 536.7 (0.70), 539.9 (0.69), 541.3 (0.71), 545.2 (0.38)", "r²SCAN, half a hole": "533.3 (0.90), 536.4 (0.77), 541.2 (0.93), 544.9 (0.46)", "LAK, whole hole": "533.4 (0.78), 536.7 (0.68), 540.0 (0.66), 541.4 (0.68), 545.1 (0.38)"}, "edge_eV": {"r²SCAN, whole hole": 531.1, "r²SCAN, half a hole": 530.92, "LAK, whole hole": 531.05}, "mean_energy_eV": {"r²SCAN, whole hole": 538.51, "r²SCAN, half a hole": 538.62, "LAK, whole hole": 538.52}}, "absorption_with_the_defect": {"cross-section_in_Mb_at_every_0.5_eV_from_528_eV": {"r²SCAN, whole hole": "0.00 0.00 0.00 0.00 0.00 0.00 0.01 0.03 0.08 0.17 0.31 0.47 0.58 0.60 0.62 0.69 0.72 0.66 0.64 0.77 1.02 1.26 1.39 1.31 0.96 0.74 0.69 0.59 0.48 0.46 0.46 0.41 0.38 0.35 0.32 0.31 0.33 0.35 0.36 0.33 0.30", "r²SCAN, half a hole": "0.00 0.00 0.00 0.00 0.00 0.01 0.03 0.06 0.12 0.22 0.33 0.45 0.53 0.57 0.63 0.66 0.59 0.51 0.52 0.67 0.87 1.04 1.21 1.22 1.14 1.10 1.04 0.95 0.87 0.79 0.68 0.60 0.55 0.49 0.42 0.41 0.43 0.45 0.42 0.36 0.33", "LAK, whole hole": "0.00 0.00 0.00 0.00 0.00 0.00 0.00 0.02 0.06 0.14 0.27 0.42 0.56 0.60 0.62 0.69 0.74 0.69 0.65 0.74 0.95 1.21 1.38 1.34 1.02 0.72 0.66 0.60 0.49 0.44 0.45 0.42 0.37 0.35 0.33 0.31 0.32 0.34 0.35 0.33 0.30"}, "peaks_in_eV_(and_Mb)": {"r²SCAN, whole hole": "535.9 (0.72), 539.1 (1.40), 546.9 (0.36)", "r²SCAN, half a hole": "535.4 (0.67), 539.2 (1.24), 546.5 (0.45)", "LAK, whole hole": "536.0 (0.74), 539.2 (1.40)"}, "edge_eV": {"r²SCAN, whole hole": 532.8, "r²SCAN, half a hole": 532.65, "LAK, whole hole": 532.93}, "mean_energy_eV": {"r²SCAN, whole hole": 539.39, "r²SCAN, half a hole": 539.93, "LAK, whole hole": 539.44}}, "change_from_the_perfect_film_eV": {"edge": {"r²SCAN, whole hole": 1.7, "r²SCAN, half a hole": 1.74, "LAK, whole hole": 1.87}, "mean energy": {"r²SCAN, whole hole": 0.88, "r²SCAN, half a hole": 1.31, "LAK, whole hole": 0.92}}, "run_times": ["r²SCAN ground state, with core levels and field gradients, in VASP, 2 runs (156 to 157 atoms): 546 to 675 s each on 16 vCPUs (AMD EPYC).", "r²SCAN single point with a core hole, and its absorption at that density, in VASP, 2 runs (156 to 157 atoms): 1,456 to 1,963 s each on 16 vCPUs (AMD EPYC, Intel Xeon).", "r²SCAN single point with half a core hole, and its absorption at that density, in VASP, 2 runs (156 to 157 atoms): 1,388 to 1,450 s each on 16 vCPUs (AMD EPYC, Intel Xeon).", "LAK single point with a core hole, and its absorption at that density, in VASP, 2 runs (156 to 157 atoms): 1,816 to 2,272 s each on 16 vCPUs (AMD EPYC).", "LAK ground state, with core levels and field gradients, in VASP, 2 runs (156 to 157 atoms): 546 to 681 s each on 16 vCPUs (AMD EPYC, Intel Xeon)."]}